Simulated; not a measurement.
{"formula": "Ba3Mg2Ag7", "space_group": "R-3m", "property": "optical response and colour of a metal", "method": {"name": "r²SCAN", "program": "dft", "known_error": "In our tests on 21 metals, its reflectance near 633 nm missed the measured one by 4 percentage points in the median, but by 19 to 28 in copper, TiN and AuAl₂, and in an earlier test by 38 in VN."}, "notes": ["The spectrum is that of independent particles, without local fields or spin–orbit coupling. The free electrons' damping isn't calculated, but taken as 0.1 eV. The transitions between bands are smeared by 0.1 eV, and their lifetimes, which would smooth peaks and dips, are left out.", "A reflectance is a flat surface's at normal incidence, and the colour is that of its mirror reflection in daylight. They and ε are means over polarisations. The film is free-standing and has that mean ε, and the sunlight is AM1.5G. The sphere is far smaller than the wavelength, and a value for a range is a mean over photon energy.", "r²SCAN puts the filled d bands of Ag too high, so any transitions from them begin too low, in a true metal by some tenths of an eV.", "The lowest plasmon is taken as the first energy at which ε₁ rises through zero with an ε₂ under 2, or under 5 if that zero is sharp. The strongest peak of energy loss can lie far higher."], "structure": {"cell": {"a": 6.126, "c": 27.73}, "sites": [["Ba", "3a", 0, 0, 0], ["Ba", "6c", 0, 0, 0.1447], ["Mg", "6c", 0, 0, 0.3291], ["Ag", "3b", 0, 0, 0.5], ["Ag", "18h", 0.1601, 0.8399, 0.4132]], "relaxed_in": "r²SCAN", "starting_structure": "a calculated one from the Alexandria database"}, "values": {"unscreened_plasma_energy_of_free_electrons_eV": 3.39, "polarisation_of_plasmon_and_onset": "none, as they are those of the mean ε", "lowest_plasmon_eV": 7.96, "interband_onset_eV": null, "reflectance_percent": {"450 nm": 66, "550 nm": 72, "633 nm": 72, "650 nm": 72}, "permittivity_at_633_nm": {"ε1": -14, "ε2": 13}, "interband_ε2": {"0.5 eV": 77, "0.75 eV": 62, "1 eV": 45, "1.25 eV": 35, "1.5 eV": 24, "2 eV": 12, "3 eV": 4.2, "5 eV": 4.4}, "plasmonic_quality_−ε1/ε2_at_633_nm": 1.0, "colour_CIELAB": {"L*": 88, "a*": -2, "b*": 5, "C*": 5}, "sunlight_absorbed_by_an_opaque_piece_percent": 30, "daylight_through_a_10_nm_film_percent": 36, "width_of_hyperbolic_range_eV": 0.0, "absorption_of_a_small_sphere_in_water_um2_per_um3": {"400 to 700 nm": 33, "700 to 1350 nm": 4.1}, "mean_interband_ε2_from_800_to_2500_nm": 47}, "ground_state": {"method": "r²SCAN", "program": "dft", "energy_above_hull_meV_per_atom": 71, "magnetic_order": "none"}, "notes_on_the_results": {"notes": ["The mean ε₁ first rises through zero at 4.19 eV, but with an ε₂ of 3.4 that is too damped to count as a plasmon. With such a loss a zero counts only if its width is under a fifth of its energy, and this one's width is 2.70 eV. The lowest zero that is sharp, or has little loss, is the plasmon at 7.96 eV. By axis, the lowest plasmons are: none under 8 eV (a zero at 4.18 eV is too damped) across c and 7.91 eV (a zero at 4.41 eV is too damped) along c.", "Up to 8 eV, the mean ε₂ of the transitions between bands has a local peak of 4.6 at 4.9 eV. It is already over 1 at 0.3 eV, the lowest energy that is looked at, so no onset is given. A clear window, in which it stays under 1 just above the plasmon, is looked for only where the plasmon lies under 5 eV.", "At 633 nm, depending on the polarisation, it reflects 71% across c and 75% along c, a contrast of 4 points.", "Between 0.5 and 5 eV, a small sphere of it in water absorbs with its most prominent peak at 3.47 eV, where its cross-section for each volume is 109 μm² per μm³ and ε is −2.8 + 3.0i for the polarisation that absorbs most. The sphere's plasmon needs ε₁ near −3.5 and a small ε₂.", "From 4.18 eV to 4.41 eV, ε₁ is negative for one polarisation and positive for another, and that is the widest of several such stretches. But to count as hyperbolic it has to be larger in size than ε₂ in both, and no such range is 0.05 eV wide. Within that stretch it comes nearest at 4.36 eV, where ε is 0.39 + 3.8i across c and −0.09 + 3.7i along c."]}, "run_times": {"this_property": ["r²SCAN single point with independent-particle optics (12 atoms, 196 k-points, 192 bands, k·p interpolation between the k-points): 2.0 min on 4 vCPUs (AMD EPYC)."]}}